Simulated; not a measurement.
{"formula": "V5Rh4Ir", "space_group": "P4/mmm", "property": "a calculation that gave no result", "of": {"calculation": "a Mössbauer calculation", "settings": {"element": "Ir"}}, "method": {"name": "a Mössbauer calculation, for the crystal as relaxed in r²SCAN", "program": "dft"}, "caution": "The crystal's structure or ground state is in some doubt; see the notes after the results.", "structure": {"cell": {"a": 2.734, "c": 18.082}, "sites": [["V", "1a", 0, 0, 0], ["V", "2g", 0, 0, 0.1997], ["V", "2g", 0, 0, 0.3998], ["Rh", "2h", 0.5, 0.5, 0.1006], ["Rh", "2h", 0.5, 0.5, 0.2983], ["Ir", "1d", 0.5, 0.5, 0.5]], "relaxed_in": "r²SCAN", "starting_structure": "a calculated one from the Alexandria database"}, "ground_state": {"method": "r²SCAN", "program": "dft", "energy_above_hull_meV_per_atom": 51, "magnetic_order": "antiferromagnetic", "kind_of_order_is_decided_in_this_method": false}, "notes_on_the_results": {"notes": ["The electrons settled in another state when they were calculated again.", "The remaining notes are on the crystal's structure and ground state.", "The magnetic order is undecided, since the lowest states are too close to rank with confidence. DFT often gives a metal weak moments that the real one lacks, so this one's may not be real."]}, "run_times": {"this_calculation": ["r²SCAN single point with electric field gradients, 3 runs (10 atoms, 2,904 k-points, spin-polarised, 800 eV cutoff): 8.5 to 9.5 min each on 16 vCPUs (AMD EPYC), summing to 27 min."]}}